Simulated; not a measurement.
{"title": "AlCl₃(g) + NH₂* → NH(AlCl₂)* + HCl(g), at a surface Al atom on otherwise H-covered AlN(0001)", "sort": "exchange with a surface group", "process": "epitaxy on AlN from the vapour, or its doping, pretreatment or contamination", "equation": "AlCl₃(g) + NH₂* → NH(AlCl₂)* + HCl(g)", "surface": "H-covered AlN(0001): the face that ends in Al. Three top atoms in four bear H, except at the reacting site. The site is two neighbouring top atoms (Al and Al), of which the first bears NH₂ and the second H. The step takes place at the first of those two atoms. In the equation, * marks a group on the surface.", "molecules": ["aluminium trichloride"], "series": [{"series": "exchange with a surface group, as the reaction changes (crystal: AlN; face: (0001); cover of the other sites: H; other atom's group: H; at a surface Al atom, with one top atom in four uncovered)", "what_changes": "the reaction", "here": "AlCl₃(g) + NH₂* → NH(AlCl₂)* + HCl(g)"}, {"series": "exchange with a surface group, as the crystal changes (reaction: AlCl₃(g) + NH₂* → NH(AlCl₂)* + HCl(g); face: (0001); cover of the other sites: H; other atom's group: H)", "what_changes": "the crystal", "here": "AlN, at a surface Al atom, with one top atom in four uncovered"}], "method": {"slab": "The slab has 8 atomic layers, and was built at the bulk's r²SCAN+rVV10 lattice constants. Its lowest two layers are held, as is the underside's ending of H on three dangling bonds in four and BF₃ on the fourth. The top's reconstruction and cover were chosen, and weren't tested against others. For this record DFT relaxed all but the 45 held atoms of the slab's 128 (Al₄₈B₃N₄₉H₁₉F₉), in a periodic cell of 10.75 by 10.75 Å at 120° (1.00 nm²) that is 27.5 Å high.", "dft": "Plane-wave PAW DFT in our DFT code, with a cutoff of 570 eV (around which the plane waves fade out), a 2×2 mesh of k-points shifted from Γ by 0.5 and 0.5 of a step, Gaussian smearing of 0.02 eV and a dipole correction. Each gas is one molecule in a box, at the same cutoff. Structures were converged on r²SCAN+rVV10's own forces, to 0.03 eV/Å unless a doubt says otherwise, by our optimiser, in which a learned potential only chooses the next point. Each energy is then a single point with a search for lower electronic states, magnetic ones included. The values in HSE06-D3(BJ), rev-vdW-DF2, RPBE and ωB97M-V are such single points on r²SCAN+rVV10's structures, and not those methods' own minima or saddles. RPBE has no dispersion term, so can put a state that dispersion binds, as it does a large adsorbed molecule, far too high.", "search": "Paths were searched with the potential PET-MAD (PET-MAD-S 1.6, learned from r²SCAN without spin), with D3(BJ) added. From 2 choices of reacting atoms it relaxed 306 poses with the bonds half made, tried to climb from 27 of them to saddles, and drove the bonds from 78 other starts, and found 3 paths, repeats included. 2 of the lowest paths were then tried in DFT. The record gives one that runs downhill from the gas if there is one, and otherwise the lowest, preferring those without side reactions. A lower path, or another reaction altogether, may exist. Any barrier between the gas and the path's start wasn't searched for in DFT.", "zero_point_terms": "They are harmonic, from the vibrations of 9 atoms at and around the reacting bonds, with all the others held. Each is for r²SCAN+rVV10's own states, and needn't suit a method whose value is between others.", "warnings": "The optimiser's points go through the program's interface for dynamics, which can warn of a trajectory's energy whenever the search jumps to an unrelated structure. A real change of electronic state at a given structure shows against its single point, and is then listed as a doubt."}, "known_errors": ["This sort of step hasn't been checked against measurements. Where 17 of our saddles' energies from the gas were set against experiments, mostly for small molecules on silicon and metals, r²SCAN+rVV10 was off by 0.38 eV on average (70% of their mean size), and too low in 16. On the same structures the error was 0.30 eV (55%) in rev-vdW-DF2, 0.28 eV (51%) in RPBE.", "In 94 random steps of this kind, a second search with two to four times the tries found a path more than 0.1 eV lower, or one with no barrier, in 6, where barriers averaged 1.0 eV. Six slower ones hadn't ended, and neither search can find a mechanism that wasn't among its routes.", "On our structures, mostly of non-metals, VASP's single points repeated 133 of r²SCAN+rVV10's barriers to 0.008 eV on average (1% of their mean size), and 159 reaction energies to 0.012 eV (1%). A finer k-mesh moved such values by under 0.01 eV on average (under 1%), and by 0.17 eV at most.", "Energies are electronic ones, extrapolated to no smearing, with no zero-point, thermal or entropy terms and no spin–orbit coupling. They hold for this slab and coverage, and the slab's size wasn't varied for this case."], "doubts": ["Some of these results are doubtful; see the notes after them."], "reacting_bonds": {"site_and_mechanism": "the two bonds swap partners", "bonds_to_form": ["Al129–N126", "Cl130–H127"], "bonds_to_break": ["N126–H127"], "bonds_free_to_break_or_stay": ["Al129–Cl130"]}, "outcome": "No saddle was found. The atoms were dragged into the product's bonding, and fell out of it when they were let go. So as far as it was followed, the step needs only the rise to the products apart. The rest of the way to the gas wasn't calculated.", "values": [{"quantity": "rise with no saddle", "definition": "The energy of the products apart less that of the path's start. r²SCAN+rVV10 found no saddle on the way. The other methods didn't test for one.", "eV": {"r²SCAN+rVV10": 3.23, "HSE06-D3(BJ)": 3.29, "rev-vdW-DF2": 2.99, "RPBE": 2.41, "ωB97M-V": 3.22}, "agreement": "The slab's 4 methods with dispersion span 0.30 eV, or 9% of r²SCAN+rVV10's value.", "zero_point_term_to_add_eV": {"r²SCAN+rVV10": -0.21}}, {"quantity": "reaction energy", "definition": "The energy of the products apart less that of the reactants apart. It's negative where the step releases energy. The surface after was relaxed from this path's end, and may not be in its lowest form.", "eV": {"r²SCAN+rVV10": -0.61, "HSE06-D3(BJ)": -0.8, "rev-vdW-DF2": -0.49, "RPBE": 0.1, "ωB97M-V": -0.66}, "agreement": "The slab's 4 methods with dispersion agree on the sign, and span 0.31 eV, or 51% of r²SCAN+rVV10's value. RPBE, without dispersion, has the opposite sign to r²SCAN+rVV10.", "zero_point_term_to_add_eV": {"r²SCAN+rVV10": -0.16}}], "states": {"about": "All of these are r²SCAN+rVV10's, unless a key names another method. An atom's number is its place in the cell, and a bonded neighbour is any atom within about 1.3 times the sum of the covalent radii, which at a saddle can be a mere contact. Energies count from the surface before the step, with any arriving gas far away. Stiff vibrations are the harmonic ones above 1300 cm⁻¹, of the atoms around the reacting bonds alone. A slab's gap and edges are those of the whole thin slab at its k-points, surface states and underside included, so they aren't the material's own. Those points omit Γ, so they can overstate even the slab's gap, and serve only to compare states. Where a molecule has no bound empty level, its LUMO is a state of its box. The dipole is the whole cell's, and is positive where its positive end is on top.", "in_order": [{"state": "the surface before the step", "is": "a minimum", "lengths_Å": {"N126–H127": 1.02}, "stiff_vibrations_per_cm": [1553, 3384, 3486], "bonded_neighbours_Å": {"N126": "H128 1.02, H127 1.02, Al6 2.00, Al10 2.02", "H127": "N126 1.02"}, "bader_charges_e": {"N126": -1.65, "H127": 0.41}, "gap_eV": {"r²SCAN+rVV10": 4.24, "HSE06-D3(BJ)": 5.02}, "band_edges_from_the_vacuum_eV": {"r²SCAN+rVV10": {"highest_filled": -7.56, "lowest_empty": -3.32}, "HSE06-D3(BJ)": {"highest_filled": -8.07, "lowest_empty": -3.04}}, "dipole_e_Å": 0.08}, {"state": "the arriving gas", "is": "a molecule of AlCl₃", "lengths_Å": {"Al129–Cl130": 2.07}, "bonded_neighbours_Å": {"Al129": "Cl131 2.07, Cl132 2.07, Cl130 2.07", "Cl130": "Al129 2.07"}, "bader_charges_e": {"Al129": 2.44, "Cl130": -0.81}, "homo_lumo_gap_eV": {"r²SCAN+rVV10": 6.51, "HSE06-D3(BJ)": 7.14}}, {"state": "the path's start", "is": "a minimum", "energy_eV": -3.84, "lengths_Å": {"Al129–N126": 1.87, "Cl130–H127": 2.25, "N126–H127": 1.03, "Al129–Cl130": 4.63}, "stiff_vibrations_per_cm": [1549, 3258, 3373], "bonded_neighbours_Å": {"N126": "H128 1.03, H127 1.03, Al129 1.87, Al6 1.93", "H127": "N126 1.03", "Al129": "H121 1.67, N126 1.87, Cl132 2.06, Cl131 2.23", "Cl130": "Al1 2.15"}, "bader_charges_e": {"N126": -1.73, "H127": 0.45, "Al129": 2.46, "Cl130": -0.82, "sum over the atoms from the gas": -0.02}, "gap_eV": {"r²SCAN+rVV10": 4.13, "HSE06-D3(BJ)": 4.93}, "dipole_e_Å": 0.02, "other_bonds_since_the_reactants": "Al1–Cl130, Al10–Cl131 and H121–Al129 formed, and Al10–N126 parted"}, {"state": "the path's end", "is": "no minimum, but the point to which the atoms were dragged", "energy_eV": -2.73, "lengths_Å": {"Al129–N126": 1.83, "Cl130–H127": 1.52, "N126–H127": 1.46, "Al129–Cl130": 4.29}, "other_bonds_since_the_reactants": "Al1–Cl130, Al10–Cl131 and H121–Al129 formed, and Al10–N126 parted"}, {"state": "the surface after the step", "is": "a minimum", "lengths_Å": {"Al129–N126": 1.76}, "stiff_vibrations_per_cm": [3550], "bonded_neighbours_Å": {"N126": "H128 1.01, Al129 1.76, Al6 1.79", "Al129": "H121 1.74, N126 1.76, Cl132 2.08, Cl131 2.29"}, "bader_charges_e": {"N126": -2.0, "Al129": 2.46}, "gap_eV": {"r²SCAN+rVV10": 3.31, "HSE06-D3(BJ)": 4.18}, "band_edges_from_the_vacuum_eV": {"r²SCAN+rVV10": {"highest_filled": -7.13, "lowest_empty": -3.83}, "HSE06-D3(BJ)": {"highest_filled": -7.74, "lowest_empty": -3.56}}, "dipole_e_Å": -0.21, "other_bonds_since_the_reactants": "Al10–Cl131 and H121–Al129 formed, and Al10–N126 parted"}, {"state": "the leaving gas", "is": "a molecule of HCl", "lengths_Å": {"Cl130–H127": 1.28}, "stiff_vibrations_per_cm": [2974], "bonded_neighbours_Å": {"H127": "Cl130 1.28", "Cl130": "H127 1.28"}, "bader_charges_e": {"H127": 0.29, "Cl130": -0.29}, "homo_lumo_gap_eV": {"r²SCAN+rVV10": 7.77, "HSE06-D3(BJ)": 8.29}}]}, "structures": {"about": "Positions in Å of the reacting groups and the atoms that hold them, with the vacuum along +z. The slab is periodic in its plane, so two bonded atoms may be printed a cell apart. The minima and saddles are r²SCAN+rVV10's.", "the path's start": "Al1 3.58 -0.02 16.10; Al6 3.57 3.08 16.05; Al10 3.57 6.23 15.99; H121 6.17 4.59 17.68; N126 3.65 3.15 17.98; H127 3.83 2.19 18.31; H128 2.71 3.37 18.31; Al129 4.86 4.39 18.69; Cl130 3.63 -0.05 18.24; Cl131 3.67 6.23 18.30; Cl132 5.53 4.25 20.64", "the surface after the step": "Al1 3.58 0.00 15.73; Al6 3.56 3.10 16.14; Al10 3.58 6.23 16.04; H121 6.15 4.64 17.71; N126 3.73 3.17 17.92; H128 3.14 2.60 18.51; Al129 4.76 4.35 18.72; Cl131 3.75 6.36 18.29; Cl132 5.49 4.38 20.67"}, "notes_on_the_results": {"doubts": ["As relaxed, the surface differs from the surface as it was built and described: it has gained 1 Al–N bond.", "Off the path, the search met a minimum at -2.87 eV in r²SCAN+rVV10, in which bonds have already changed (Al6–Cl132, H119–Al129 and H121–Al129 formed, and Al129–Cl132 parted). So there may be an easier way, and no value counts from it.", "The path's start is a minimum at -3.84 eV in r²SCAN+rVV10, in which Al129–Cl130 parted already. No saddle was located for that, and the path covers only the way on from there."]}, "run_times": ["relaxations with the learned potential PET-MAD and D3(BJ) (128 atoms): 161 s on 8 vCPUs (AMD EPYC).", "search for the step's paths with the learned potential PET-MAD and D3(BJ), 2 runs (132 atoms): 5,307 to 23,350 s each on 16 vCPUs (AMD EPYC).", "search for the lowest product with the learned potential PET-MAD and D3(BJ) (132 atoms): 468 s on 16 vCPUs (AMD EPYC).", "r²SCAN+rVV10 relaxation in our DFT code, with the learned potential PET-MAD choosing the steps, 6 runs (128 to 132 atoms): 87 to 436 s each on 16 vCPUs (AMD EPYC, AMD EPYC 9755, Intel Xeon).", "r²SCAN+rVV10 single point in our DFT code, with a search for lower electronic states, 8 runs (128 to 132 atoms): 86 to 421 s each on 16 vCPUs (AMD EPYC, Intel Xeon).", "r²SCAN+rVV10 relaxation of a molecule in our DFT code, with the learned potential PET-MAD choosing the steps, 3 runs (2 to 4 atoms): 12 to 30 s each on 8 vCPUs (AMD EPYC, AMD EPYC 9755, Intel Xeon).", "r²SCAN+rVV10 single point of a molecule in our DFT code, with a search for lower electronic states, 3 runs (2 to 4 atoms): 12 to 38 s each on 8 vCPUs (AMD EPYC, AMD EPYC 9755, Intel Xeon).", "rev-vdW-DF2 single point of a molecule in our DFT code, with a search for lower electronic states, 3 runs (2 to 4 atoms): 23 to 51 s each on 8 vCPUs (AMD EPYC 9755, Intel Xeon).", "RPBE single point of a molecule in our DFT code, with a search for lower electronic states, 3 runs (2 to 4 atoms): 6 to 28 s each on 8 vCPUs (AMD EPYC, AMD EPYC 9755, Intel Xeon).", "HSE06-D3(BJ) single point of a molecule in our DFT code, with a search for lower electronic states, 3 runs (2 to 4 atoms): 12 to 46 s each on 8 vCPUs (AMD EPYC, AMD EPYC 9755, Intel Xeon).", "ωB97M-V single point of a molecule in our DFT code, with a search for lower electronic states, 3 runs (2 to 4 atoms): 29 to 121 s each on 8 vCPUs (AMD EPYC, AMD EPYC 9755, Intel Xeon).", "rev-vdW-DF2 single point in our DFT code, with a search for lower electronic states, 2 runs (128 to 130 atoms): 96 to 130 s each on 16 vCPUs (Intel Xeon, Intel Xeon 6975P-C).", "RPBE single point in our DFT code, with a search for lower electronic states, 2 runs (128 to 130 atoms): 73 to 90 s each on 16 vCPUs (Intel Xeon).", "HSE06-D3(BJ) single point in our DFT code, with a search for lower electronic states, 2 runs (128 to 130 atoms): 388 to 597 s each on 16 vCPUs (AMD EPYC, Intel Xeon).", "ωB97M-V single point in our DFT code, with a search for lower electronic states, 2 runs (128 to 130 atoms): 1,571 to 3,047 s each on 16 vCPUs (AMD EPYC, Intel Xeon).", "r²SCAN+rVV10 force constants by finite differences in our DFT code, 4 runs (128 to 132 atoms): 318 to 1,363 s each on 16 vCPUs (AMD EPYC, Intel Xeon).", "r²SCAN+rVV10 force constants by finite differences in our DFT code, 3 runs (2 to 4 atoms): 49 to 107 s each on 8 vCPUs (Intel Xeon).", "r²SCAN+rVV10 search for saddles and their ends in our DFT code, with the learned potential PET-MAD choosing the steps (132 atoms): 2,540 s on 16 vCPUs (AMD EPYC).", "rev-vdW-DF2 single points on 2 structures in our DFT code, with a search for lower electronic states (132 atoms): 289 s on 16 vCPUs (Intel Xeon).", "RPBE single points on 2 structures in our DFT code, with a search for lower electronic states (132 atoms): 165 s on 16 vCPUs (Intel Xeon).", "HSE06-D3(BJ) single points on 2 structures in our DFT code, with a search for lower electronic states (132 atoms): 48 s on one H100.", "ωB97M-V single points on 2 structures in our DFT code, with a search for lower electronic states (132 atoms): 119 s on one H100."]}